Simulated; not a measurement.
{"formula": "Bi2Se3", "space_group": "C2/m", "property": "electric field gradients and quadrupole couplings", "method": {"name": "r²SCAN+rVV10", "program": "dft", "known_error": "In our tests on 74 crystals, 83 quadrupole couplings of various elements lay typically 10% from the measured ones, and within 25% four times in five, though small ones can be far off."}, "notes": ["The gradients are for atoms at rest. Vzz is the tensor's principal value of largest size. A coupling is the size of eQVzz/h, for the isotope's tabulated quadrupole moment Q (Stone, IAEA, INDC(NDS)-0833, 2021, and for Bi arXiv:2503.19488). A site's number counts its element's sites in the structure's order. The gradients are calculated with harder PAW data than usual, which can change the gradients at elements other than Bi by about a tenth.", "Spin–orbit coupling is left out, which can move the gradients at and beside Bi. In our tests it moved some heavy elements' by next to nothing, and Bi's in Bi₂Se₃ by over half.", "The remaining notes are on the crystal's structure and ground state.", "The ground state's two gaps alone don't show whether spin–orbit coupling has inverted the bands.", "Without spin–orbit coupling, the gap in r²SCAN+rVV10 of a compound of Pb, Bi or Po can be far wider than the real one, as it is in PbTe and Bi₂Te₃.", "With spin–orbit coupling a gap in r²SCAN+rVV10 is usually too narrow, unless the bands are inverted, so it needn't be nearer the real one than the gap without."], "values": {"sites": {"Bi1": {"Vzz_1e21_V_per_m2": -14.7, "asymmetry": 0.61, "Vzz_axis": "along c", "isotope": "209Bi", "quadrupole_coupling_size_MHz": 150, "highest_NQR_line_MHz": 24.2}, "Bi2": {"Vzz_1e21_V_per_m2": -26.0, "asymmetry": 0.03, "Vzz_axis": "at 18° to its shortest bond (to Se)", "isotope": "209Bi", "quadrupole_coupling_size_MHz": 266, "highest_NQR_line_MHz": 44.3}, "Se1": {"Vzz_1e21_V_per_m2": 10.4, "asymmetry": 0.11}, "Se2": {"Vzz_1e21_V_per_m2": 15.2, "asymmetry": 0.6}, "Se3": {"Vzz_1e21_V_per_m2": -23.1, "asymmetry": 0.31}}}, "structure": {"cell": {"a": 14.923, "b": 4.044, "c": 9.558, "beta": 93.79}, "sites": [["Bi", "4i", 0.0216, 0, 0.2916], ["Bi", "4i", 0.2331, 0, 0.6989], ["Se", "4i", 0.1705, 0, 0.1391], ["Se", "4i", 0.3597, 0, 0.5049], ["Se", "4i", 0.4323, 0, 0.1439]], "relaxed_in": "r²SCAN+rVV10", "starting_structure": "a calculated one from the Materials Cloud three-dimensional crystals database, as copied in the data set Massive Atomic Diversity"}, "ground_state": {"method": "r²SCAN+rVV10", "program": "dft", "energy_above_hull_meV_per_atom": 61, "magnetic_order": "none"}, "notes_on_the_results": {"notes": ["By Löwdin's projections, Bi1's p orbital along the axis of Vzz holds 0.85 electrons, and the two across it 0.78 each on average; Bi2's p orbital along the axis of Vzz holds 0.84 electrons, and the two across it 0.76 each on average. These counts move charge from anions to cations, so they compare only between sites with like neighbours, and to about 0.03 electron. So small an imbalance says little about the gradient.", "The remaining notes are on the crystal's structure and ground state.", "The crystal lies 61 meV per atom above another structure of this formula, a measured one (COD 9011965) in space group R-3m."]}, "run_times": {"this_property": ["r²SCAN+rVV10 single point with electric field gradients (10 atoms, 144 k-points, 800 eV cutoff): 16 s on 16 vCPUs (AMD EPYC).", "r²SCAN+rVV10 single point (10 atoms, 144 k-points): 8 s on 16 vCPUs (AMD EPYC).", "Together these used 6.4 vCPU-minutes."]}}